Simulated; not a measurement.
{"fragment": "SiO", "formula": "SiO", "face": "NiSi(111)", "about": "Part of a survey of atoms and small clusters of C, B, Si and P, some with N or O, which a precursor or co-reactant might leave in the thermal atomic layer deposition of NiSi on itself. The slab was cut from the crystal at rev-vdW-DF2's lattice (a = 5.156, b = 3.364, c = 5.600 Å), and is 8.2 Å thick, with its lowest 57% of atoms held and Ni and Si outermost. In rev-vdW-DF2 it had the lowest surface energy, by only 1 to 3%, of 39 endings of 9 low-index faces that aren't polar, each in its smallest cell, at chemical potentials midway between those of the film's equilibria with its two neighbouring solids. In rev-vdW-DF2's tests of this slab with Cl, CO and an adatom, a finer k-mesh than the energies' moved an energy of adsorption by up to 0.01 eV (0.8%), a wider cell (where the site was the same) by 0.009 eV (0.7%), and more held layers by 0.03 eV (2.3%), where the percentages are of those energies' mean size.", "method": "Plane-wave PAW DFT. rev-vdW-DF2 made the structures and vibrations, from starts that learned potentials proposed, and r²SCAN+rVV10, optB88-vdW and RPBE are single points on those structures. optB88-vdW is close kin to rev-vdW-DF2, so their agreement shows little, and RPBE has no dispersion, so it binds large fragments too weakly. A star marks what is adsorbed. Each fragment is alone in its cell on a clean face, where a film that grows is crowded and rough. Energies are electronic, with no zero-point energy unless they say so. The slab is Ni42Si48, with its lowest 51 atoms held, in a cell of 1.16 nm² by 22.5 Å, with a dipole correction. Its k-mesh is 2×2 shifted for structures and 3×3 shifted for energies, which are extrapolated from a Gaussian smearing of 0.2 eV. Each energy had a search for lower electronic states. rev-vdW-DF2's also tested for a magnet, and the other methods have spin only where it found one. Free molecules and solids were relaxed in rev-vdW-DF2 too, in cells and meshes of their own, and each method has one cutoff for them and the slab. Atoms count as bonded within 1.22 times the sum of their covalent radii plus 0.1 Å, and hollows of different stacking aren't told apart. Wavenumbers are with the slab held still, so by the reduced mass the stretch of a bond to one of its atoms is too low, by up to about half where that atom is much the lighter.", "search": "The learned potential PET-MAD relaxed 40 starts, which were made by docking it at random sites. It then tried 16 changes to the lowest. Another learned potential relaxed 48 more starts. DFT relaxed 2 of the proposed structures.", "known_errors": ["Against 9 binding energies of H, O and small molecules on Ru, Rh and Ir, derived from measurements, the mean absolute error was 0.33 eV (29% of the mean size) in rev-vdW-DF2, 0.49 (43%) in r²SCAN+rVV10, 0.33 (29%) in optB88-vdW and 0.29 (25%) in RPBE. In rev-vdW-DF2, all of them were too strong. RPBE's error is mostly that of NH₃ and two alkanes, which it binds too weakly or not at all. In rev-vdW-DF2, 7 differences between them of over 0.2 eV (0.61 on average) were 25% off, and 100% had the right sign. So rev-vdW-DF2 missed our pass mark (0.2 eV and 25%, with differences under 50% off and 85% right in sign). Trends between faces are barely tested. No measured case had a halogen, a precursor or a large ligand, or was on Mo or a compound.", "No measured case had B, Si, P, a bare cluster or a C–C scission, and the error in an energy of formation grows with each atom.", "A random 75 early fragments were searched again, about three times as hard and from another seed. In rev-vdW-DF2 that found a state over 0.1 eV lower (3% of a mean formation energy) in 6 of them, by at most 0.8 eV. The larger ones among them had had about 50 to 65 starts on PET-MAD, where later ones have 112."], "adsorption_energy_eV": {"reaction": "SiO(g) → SiO*", "rev-vdW-DF2": -3.12, "r²SCAN+rVV10": -3.84, "optB88-vdW": -2.93, "RPBE": -2.65, "range": "1.19 eV, 38% of their mean size (0.91 eV without RPBE)", "signs": "agree"}, "formation_energy_eV": {"reaction": "H2O(g) + SiH4(g) → SiO* + 3 H2(g)", "rev-vdW-DF2": -1.82, "r²SCAN+rVV10": -2.09, "optB88-vdW": -1.7, "RPBE": -1.29, "range": "0.80 eV, 46% of their mean size (0.39 eV without RPBE)", "signs": "agree"}, "desorption": {"about": "Whole, by detailed balance with an ideal gas, assuming that every collision sticks with no barrier, on 15 sites a nm². It may react sooner. The adsorbate's atoms vibrate harmonically on a rigid slab, with imaginary modes and those under 50 cm⁻¹ raised to that, which understates the entropy of what is loosely bound.", "°C": [200, 300, 400], "rev-vdW-DF2_zero_point_change_on_adsorbing_eV": 0.07, "free_energy_of_adsorption_at_10_Pa_eV": {"rev-vdW-DF2": [-1.83, -1.57, -1.31], "r²SCAN+rVV10": [-2.54, -2.28, -2.02], "optB88-vdW": [-1.63, -1.37, -1.11], "RPBE": [-1.35, -1.09, -0.83]}, "log10_rate_constant_per_s": {"rev-vdW-DF2": [-15.4, -9.7, -5.8], "r²SCAN+rVV10": [-23.0, -16.0, -11.1], "optB88-vdW": [-13.3, -8.0, -4.3], "RPBE": [-10.3, -5.5, -2.2], "range": [12.7, 10.5, 8.9], "range_without_RPBE": [9.7, 8.0, 6.8]}}, "in_rev-vdW-DF2": {"bonded": "O to 1 Si; Si to 3 Ni and 3 Si", "bonds_to_the_slab_Å": {"O1–Si(s)": [1.71], "Si2–Si(s)": [2.32, 2.37, 2.45], "Si2–Ni(s)": [2.39, 2.44, 2.6]}, "own_bonds_Å": {"O1–Si2": 1.7}, "bader_charge_e": -0.81, "bader_charges_e": {"O1": -1.61, "Si2": 0.8}, "work_function_eV": {"clean": 4.92, "with_it": 5.02}, "d_band_centre_of_the_bonded_atoms_when_clean_eV": -2.14, "largest_move_of_a_slab_atom_Å": 0.43, "wavenumbers_cm-1": "207 227 299 353 540 740", "poses_and_their_eV_above_it_on_the_structures_mesh": [["O to 1 Si; Si to 3 Ni and 3 Si", 0.0], ["O to 1 Si; Si to 2 Ni and 3 Si", 0.36]], "structure_Å": "O1 0.00 0.00 1.39; Si2 -1.26 0.27 0.29; Si(s) 1.09 -0.41 0.13; Ni(s) -0.38 -1.30 -1.59; Ni(s) 0.08 1.28 -1.41; Si(s) -1.94 2.31 -0.71; Si(s) -2.38 -1.69 -0.22; Ni(s) -3.65 0.50 -0.18"}, "run_times": ["a search for a fragment's poses with the learned potential PET-MAD (92 atoms): 186 s on 16 vCPUs (AMD EPYC).", "relaxations with a learned potential, and not DFT (92 atoms): 9 s on one shared H100.", "rev-vdW-DF2 relaxation of a slab, 3 runs (90 to 92 atoms): 40 to 289 s each on 16 vCPUs (AMD EPYC, Intel Xeon).", "rev-vdW-DF2 single point on a slab, with a search for lower electronic states, 3 runs (90 to 92 atoms): 17 to 313 s each on 16 vCPUs (AMD EPYC, Intel Xeon).", "r²SCAN+rVV10 single point on a slab, with a search for lower electronic states, 2 runs (90 to 92 atoms): 106 to 162 s each on 16 vCPUs (AMD EPYC).", "optB88-vdW single point on a slab, with a search for lower electronic states, 2 runs (90 to 92 atoms): 37 to 41 s each on 16 vCPUs (AMD EPYC).", "RPBE single point on a slab, with a search for lower electronic states, 2 runs (90 to 92 atoms): 27 to 122 s each on 16 vCPUs (AMD EPYC, Intel Xeon).", "rev-vdW-DF2 force constants of an adsorbate by finite differences in the DFT code (92 atoms): 148 s on 16 vCPUs (AMD EPYC)."]}